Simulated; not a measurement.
{"formula": "CuMnGaO4", "space_group": "P4_122", "property": "band gap", "method": {"name": "HSE06, without phonons or spin–orbit coupling", "program": "dft", "known_error": "In our tests on 44 magnetic insulators of 3d metals, HSE06 missed the measured gap, mostly an edge of absorption, by 0.7 eV on average, and was usually too wide."}, "notes": ["The least direct gap is taken within one spin.", "HSE06's band edges were sought on its k-mesh, at points where the ground state's bands lie at or near their edges, and where its own levels pointed to a narrower gap. So a place that symmetry doesn't fix is usually taken from those bands, and is only rough.", "HSE06 can hold up moments and open a false gap in a compound that is really a metal, as many with one d electron or a mixed valence are.", "Coordinates of k are in the reciprocal axes of the conventional cell.", "The remaining notes are on the crystal's structure and ground state.", "r²SCAN binds monovalent Cu in oxides too weakly against divalent Cu and the metal, by about 0.1 eV for each Cu atom in our test against measurement. So it makes Cu₂O unstable against CuO and Cu, though the real one is stable.", "r²SCAN+U can choose the wrong magnetic order, or give one to a crystal that really has none."], "values": {"band_gap_eV": 0.69, "gap_type": "indirect", "valence_top_at": "Γ", "conduction_bottom_at": "M", "least_direct_gap_eV": 0.89, "least_direct_gap_at": "near k = (0, 0, 0.25)", "sizes_of_the_largest_moments_within_atomic_spheres_μB": {"Mn": 3.02, "Cu": 0.21}}, "structure": {"cell": {"a": 5.886, "c": 8.327}, "sites": [["Cu", "4c", 0.2476, 0.2476, 0.375], ["Mn", "4a", 0, 0.2505, 0], ["Ga", "4b", 0.5, 0.2516, 0], ["O", "8d", 0.0238, 0.2465, 0.7647], ["O", "8d", 0.2468, 0.4728, 0.9881]], "relaxed_in": "r²SCAN+U (U = 1.7 eV on Mn)", "starting_structure": "a calculated one from the Open Quantum Materials Database"}, "ground_state": {"method": "r²SCAN+U", "program": "dft", "energy_above_hull_meV_per_atom": 41, "band_gap_eV": 0.12, "magnetic_order": "ferrimagnetic"}, "notes_on_the_results": {"notes": ["Both edges belong to the majority spin."]}, "run_times": {"this_property": ["HSE06 single point with band energies, 3 runs (28 atoms, 32 k-points, bands at 5 k-points, spin-polarised): 1.8 to 2.1 min each on 16 vCPUs (AMD EPYC), summing to 6.0 min.", "PBEsol+U single point, 6 runs (28 atoms, 8 k-points, spin-polarised): 8 to 17 s each on 4 vCPUs (AMD EPYC), summing to 82 s.", "PBEsol+U search for the lowest filling of the orbitals (28 atoms, 8 k-points, spin-polarised, light settings): 12 s on 4 vCPUs (AMD EPYC).", "Together these used 1.7 vCPU-hours."]}}